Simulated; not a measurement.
{"fragment": "Al(CH3)F", "formula": "AlCH3F", "face": "Rh(211)", "about": "Part of a network of reactions for the thermal atomic layer deposition of Rh on itself. The slab was cut from the crystal at rev-vdW-DF2's lattice (a = 3.811 Å), and is 8.4 Å thick, with its lowest 50% of atoms held. It has (111) terraces three atoms wide, between (100) steps. In rev-vdW-DF2's tests of this slab with Cl, CO and an adatom, a finer k-mesh than the energies' moved an energy of adsorption by up to 0.02 eV (1.3%), a wider cell (where the site was the same) by 0.006 eV (0.4%), and more held layers by 0.03 eV (1.7%), where the percentages are of those energies' mean size. The clean slab has no moment in rev-vdW-DF2, but r²SCAN+rVV10 has a magnetic state that is 2 meV an atom lower, which isn't used.", "method": "Plane-wave PAW DFT. rev-vdW-DF2 made the structures and vibrations, from starts that learned potentials proposed, and r²SCAN+rVV10, optB88-vdW and RPBE are single points on those structures. optB88-vdW is close kin to rev-vdW-DF2, so their agreement shows little, and RPBE has no dispersion, so it binds large fragments too weakly. A star marks what is adsorbed. Each fragment is alone in its cell on a clean face, where a film that grows is crowded and rough. Energies are electronic, with no zero-point energy unless they say so. The slab is Rh72, with its lowest 36 atoms held, in a cell of 1.07 nm² by 25 Å, with a dipole correction. Its k-mesh is 2×2 shifted for structures and 3×3 for energies, which are extrapolated from a Gaussian smearing of 0.2 eV. Each energy had a search for lower electronic states. rev-vdW-DF2's also tested for a magnet, and the other methods have spin only where it found one. Free molecules and solids were relaxed in rev-vdW-DF2 too, in cells and meshes of their own, and each method has one cutoff for them and the slab. Atoms count as bonded within 1.22 times the sum of their covalent radii plus 0.1 Å, and hollows of different stacking aren't told apart. Wavenumbers are with the slab held still, so by the reduced mass the stretch of a bond to one of its atoms is too low, by up to about half where that atom is much the lighter.", "search": "The learned potential PET-MAD relaxed 112 starts, which were made by docking it at random sites. It then tried 64 changes to the lowest. Another learned potential relaxed 144 more starts. DFT relaxed 3 of the proposed structures.", "known_errors": ["Against 9 binding energies of H, O and small molecules on Ru, Rh and Ir, derived from measurements, the mean absolute error was 0.33 eV (29% of the mean size) in rev-vdW-DF2, 0.49 (43%) in r²SCAN+rVV10, 0.33 (29%) in optB88-vdW and 0.29 (25%) in RPBE. In rev-vdW-DF2, all of them were too strong. RPBE's error is mostly that of NH₃ and two alkanes, which it binds too weakly or not at all. In rev-vdW-DF2, 7 differences between them of over 0.2 eV (0.61 on average) were 25% off, and 100% had the right sign. So rev-vdW-DF2 missed our pass mark (0.2 eV and 25%, with differences under 50% off and 85% right in sign). Trends between faces are barely tested. No measured case had a halogen, a precursor or a large ligand, or was on Mo or a compound.", "In all 26 whole reactions that were checked against tabulated enthalpies (of metal halides, carbonyls and RuO₄), all four methods put the way from the gaseous precursor to the film too far uphill, by a mean 1.6 to 1.9 eV a molecule (47% to 57% of the mean size). Their spread doesn't show this error, and how it's shared among the steps is unknown.", "A random 75 early fragments were searched again, about three times as hard and from another seed. In rev-vdW-DF2 that found a state over 0.1 eV lower (3% of a mean formation energy) in 6 of them, by at most 0.8 eV. The larger ones among them had had about 50 to 65 starts on PET-MAD, where later ones have 112."], "first_starts_that_became_something_else_on_PET-MAD": {"AlF* + CH3*": 48}, "formation_energy_eV": {"reaction": "Al(solid) + CH4(g) + HF(g) → Al(CH3)F* + H2(g)", "rev-vdW-DF2": -2.78, "r²SCAN+rVV10": -3.05, "optB88-vdW": -2.95, "RPBE": -1.88, "range": "1.17 eV, 44% of their mean size (0.27 eV without RPBE)", "signs": "agree"}, "in_rev-vdW-DF2": {"bonded": "Al to 4 Rh; C to 1 Rh", "bonds_to_the_slab_Å": {"Al1–Rh(s)": [2.4, 2.53, 2.62, 2.91], "C2–Rh(s)": [2.15]}, "own_bonds_Å": {"Al1–C2": 2.38, "C2–H3": 1.1, "C2–H4": 1.11, "C2–H5": 1.1, "Al1–F6": 1.67}, "bader_charge_e": 0.93, "bader_charges_e": {"Al1": 2.1, "C2": -0.35, "H3": 0.03, "H4": -0.01, "H5": 0.04, "F6": -0.88}, "work_function_eV": {"clean": 5.15, "with_it": 5.35}, "d_band_centre_of_the_bonded_atoms_when_clean_eV": -1.8, "largest_move_of_a_slab_atom_Å": 0.24, "wavenumbers_cm-1": "65 77 77 107 131 164 205 261 406 615 703 797 1185 1362 1401 2841 2916 3002", "poses_and_their_eV_above_it_on_the_structures_mesh": [["Al to 4 Rh; C to 1 Rh", 0.0], ["Al to 5 Rh; F to 1 Rh", 0.1]], "structure_Å": "Al1 0.00 0.00 0.86; C2 -0.89 2.09 1.56; H3 -0.08 2.22 2.30; H4 -1.54 1.25 1.88; H5 -1.57 2.96 1.62; F6 0.26 -0.53 2.42; Rh(s) -0.57 -0.29 -1.45; Rh(s) -0.24 2.24 -0.48; Rh(s) 1.92 0.58 -0.69; Rh(s) -1.95 -1.99 0.01"}, "doubts": ["Some of these results are doubtful; see the notes after them."], "notes_on_the_results": {"doubts": ["In DFT 1 of its 3 starts didn't stay whole, and the lowest of those became AlF* + CH3*, so this minimum may be a high and short-lived one, whose energy is no guide to how strongly the face binds it."]}, "run_times": ["a search for a fragment's poses with the learned potential PET-MAD (78 atoms): 614 s on 16 vCPUs (AMD EPYC).", "relaxations with a learned potential, and not DFT (78 atoms): 28 s on one shared H100.", "rev-vdW-DF2 relaxation of a slab, 4 runs (72 to 78 atoms): 34 to 459 s each on 16 vCPUs (AMD EPYC, Intel Xeon).", "rev-vdW-DF2 single point on a slab, with a search for lower electronic states, 3 runs (72 to 78 atoms): 25 to 537 s each on 16 vCPUs (AMD EPYC, Intel Xeon).", "r²SCAN+rVV10 single point on a slab, with a search for lower electronic states, 2 runs (72 to 78 atoms): 122 to 320 s each on 16 vCPUs (AMD EPYC, Intel Xeon).", "optB88-vdW single point on a slab, with a search for lower electronic states, 2 runs (72 to 78 atoms): 38 to 195 s each on 16 vCPUs (AMD EPYC, Intel Xeon).", "RPBE single point on a slab, with a search for lower electronic states, 2 runs (72 to 78 atoms): 29 to 49 s each on 16 vCPUs (AMD EPYC).", "rev-vdW-DF2 force constants of an adsorbate by finite differences in the DFT code (78 atoms): 570 s on 16 vCPUs (AMD EPYC)."]}